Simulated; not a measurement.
{"formula": "FeIrP", "space_group": "F-43m", "property": "Bader charges", "method": {"name": "r²SCAN, with Bader's analysis of the density", "program": "our DFT code", "known_error": "In our tests on over 100 crystals, our DFT code's and VASP's mean charges of an element differed by 0.01 e in the median, and by about 0.3 e at most, in perchlorates, where our DFT code's match a calculation with all the electrons."}, "notes": ["A Bader charge is not an oxidation state: in a salt it's usually smaller, and in an alloy it also counts how the atoms share the space.", "Our own script averages the atoms' charges, and gives any maximum of the density on a bond between two like atoms of a non-metal or metalloid to those atoms.", "Electrons between the atoms, as in an electride, count as an atom's unless the density has a maximum there.", "The values leave out spin–orbit coupling.", "The remaining notes are on the crystal's structure and ground state.", "r²SCAN puts the magnetic metals Cr, Fe and Co too low in energy beside many of their compounds, so one that has been made can seem unstable, most of all where that element is among its competing phases.", "r²SCAN can give a metal moments that are too large, or that the real one lacks, and can choose the wrong order."], "caution": "The crystal's structure or ground state is in some doubt; see the notes after the results.", "values": {"mean_charges_e": {"Fe": 0.62, "Ir": -0.45, "P": -0.17}, "mean_basin_volumes_Å3": {"Fe": 10.1, "Ir": 17.9, "P": 12.0}}, "structure": {"cell": {"a": 5.431}, "sites": [["Fe", "4a", 0, 0, 0], ["Ir", "4b", 0.5, 0.5, 0.5], ["P", "4c", 0.25, 0.25, 0.25]], "relaxed_in": "r²SCAN", "starting_structure": "a calculated one from the Alexandria database"}, "ground_state": {"method": "r²SCAN", "program": "our DFT code", "energy_above_hull_meV_per_atom": 204, "magnetic_order": "antiferromagnetic"}, "notes_on_the_results": {"notes": ["The remaining notes are on the crystal's structure and ground state.", "Another structure of this formula, one built by analogy with a form of FeCoP, in space group Pnma, lies 67 meV per atom below the crystal.", "In its magnetic order, a distortion strains the crystal by up to 1.0% and shifts atoms by up to 0.01 Å, which is averaged out in the structure that is given."]}, "run_times": {"this_property": ["Our DFT code, r²SCAN single point with Bader charges (6 atoms, 1,323 k-points, spin-polarised): 46 s on 4 vCPUs (AMD EPYC)."]}}